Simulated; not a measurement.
{"formula": "MgGeO3", "space_group": "R-3", "property": "point defect", "of": {"defect": "Al on Ge's site"}, "method": {"name": "HSE06 supercell at one k-point, with the atoms held where r²SCAN left them after a search in PBEsol, and corrected for its size", "program": "VASP 6.6.1, with our DFT code for the band gap and the permittivities, and pydefect 0.10.1 for the correction", "known_error": "Only two deep acceptors' levels were checked, which were 0.06 and 0.13 eV deeper than measured; it binds localised holes less deeply than our study in r²SCAN, by up to 2 eV in the widest gaps."}, "notes": ["Charges from +1 to −1 were calculated, in a supercell of 80 atoms whose images lie 9.9 Å apart. There, at one mean-value k-point, away from Γ, VASP relaxed eleven defect structures with PBEsol, and then, with r²SCAN, the best at each charge that the defect held. A relaxation stops, often at its first step in the second functional, once it is predicted to gain under 4 meV more in the first or 8 meV in the second, and that gain is counted. One that runs out of steps may have up to 50 meV left. The size correction (after Kumagai and Oba) uses a static permittivity of 10.2.", "Only the nearest neighbours are listed, so longer bonds may be left out.", "The remaining notes are on the crystal's structure and ground state.", "The measured crystal that matches it was made under high pressure, and may be only metastable at normal pressure.", "A real form can lie above another if it is made at high pressure or temperature. DFT can also misrank two forms, as r²SCAN puts rutile above anatase, and hcp Co above bcc.", "The gap in r²SCAN is typically 20 to 30% too narrow, by our tests."], "caution": "Some of these results are doubtful; see the notes after them.", "structure": {"cell": {"a": 4.943, "c": 13.749}, "sites": [["Mg", "6c", 0, 0, 0.1415], ["Ge", "6c", 0, 0, 0.3463], ["O", "18f", 0.0175, 0.3759, 0.9227]], "relaxed_in": "r²SCAN", "starting_structure": "a measured one from the Crystallography Open Database"}, "values": {"host_band_gap_eV": 5.94, "stable_charges": [0, -1], "further_charges_may_be_stable": true, "transition_levels": [{"charges": "0/-1", "above_valence_band_eV": 0.98, "below_conduction_band_eV": 4.96}]}, "ground_state": {"method": "r²SCAN", "program": "our DFT code", "energy_above_hull_meV_per_atom": 9, "magnetic_order": "none"}, "notes_on_the_results": {"notes": ["VASP then ran HSE06 on three of the defect's structures and on the perfect cell, with the atoms held. Those are the states that were stable in r²SCAN or might become so, and the hybrid hasn't tested any other charge. The valence-band top is the perfect cell's highest level, moved by r²SCAN's step from its k-point to the true top, and the gap of 5.9 eV is HSE06's by our DFT code.", "As the Fermi level rises through the gap, the defect's charge goes from 0 to −1. (0/−1) lies 0.98 eV above the valence-band top and 4.96 eV below the conduction-band bottom. No positive state was found to be stable in the gap (but no starting structure put a second hole into the first one's distortion).", "Counting from the valence-band top, the study from r²SCAN's energies, in the same gap, has (0/−1) at 1.68 eV. That study's energy at a charge of 0 isn't plain r²SCAN's, whose self-interaction tends to spread a carrier. The trapped hole's energy is taken from its orbital, as calculated in the same structure without that carrier.", "At a charge of −1, it has 6 O at 1.86 to 1.96 Å, where Ge had 6 O at 1.86 to 1.95 Å. At a charge of 0, with one unpaired electron and 72% of the atoms' spin on one O, it has 6 O at 1.85 to 1.98 Å, where Ge had 6 O at 1.86 to 1.95 Å.", "With self-interaction taken out, the study in r²SCAN traps a hole 1.68 eV from the valence-band top, at a charge of 0. Methods can differ by half an eV or more on such a carrier, even on one structure.", "HSE06 often makes so wide a gap too narrow, by a few tenths of an eV or, in the widest, by over 2 eV, so levels may lie further from one edge or both than is given, and one just inside the true gap may be missed.", "The remaining notes are on the crystal's structure and ground state.", "The crystal lies 9 meV per atom above another structure of this formula, a measured one (COD 9000963) in space group C2/c."]}, "run_times": {"this_property": ["Our DFT code, r²SCAN single point (10 atoms, 100 k-points): 6 s on 4 vCPUs (AMD EPYC).", "Our DFT code, HSE06 single point with band energies (10 atoms, 4×4×4 k-mesh, bands at 2 k-points): 13 s on 16 vCPUs (AMD EPYC).", "Our DFT code, r²SCAN single point with band energies (10 atoms, 6×6×6 k-mesh, bands at 4 k-points): 7 s on 4 vCPUs (AMD EPYC).", "Our DFT code, r²SCAN DFPT Γ-point phonons, permittivity and Born charges with their ground state (10 atoms, 100 k-points, further k-points of its own for the field's response): 8 s on 16 vCPUs (AMD EPYC).", "pydefect, finite-size charge corrections, 20 runs: 2 to 4 s each on 4 vCPUs, summing to 52 s.", "Its runs, timed or not, include those on the perfect crystal, and the semilocal search for the defect's structures."]}}